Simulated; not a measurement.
{"material": "amorphous Co₆₈P₁₉W₁₃", "nominal_atomic_percent": {"Co": 68.0, "P": 19.0, "W": 13.0}, "how_its_cells_were_made": "The learned potential PET-OMat-S 1.0 cooled 4 melts of about 100 atoms (starting temperature 1900 to 2200 K) at 21 to 24 K/ps, with its pressure corrected to DFT's, to 45% of their starting temperature, and then to 300 K in a few ps. VASP, in r²SCAN at one k-point, with collinear spin from a ferromagnetic start, then relaxed each glass's atoms and volume at 0 K. So fast a quench leaves more disorder than a real glass has, and the composition may really crystallise or unmix.", "cell": "Number 1 of 3. One cell's values scatter about the glass's.", "atoms_in_the_cell": {"Co": 67, "P": 19, "W": 13}, "structure": {"method": "A learned potential's quench, relaxed in r²SCAN by VASP.", "cubic_cell_side_angstrom": 10.417, "positions_angstrom": {"Co": [[3.59, 2.38, 7.93], [0.52, 8.49, 7.19], [6.81, 5.1, 0.28], [4.69, 8.72, 8.28], [3.4, 8.79, 6.14], [4.55, 0.37, 7.13], [2.07, 6.18, 9.91], [6.81, 0.48, 2.75], [0.5, 4.53, 6.37], [3.82, 6.93, 1.42], [0.62, 0.62, 10.17], [8.36, 7.09, 3.56], [7.07, 4.47, 3.02], [6.9, 9.51, 6.79], [8.18, 1.32, 6.72], [6.89, 2.88, 1.02], [4.29, 0.64, 9.6], [6.02, 2.51, 7.0], [4.84, 9.04, 2.61], [10.33, 5.86, 2.66], [10.4, 5.74, 0.32], [4.37, 6.49, 6.8], [8.27, 3.9, 6.6], [3.09, 3.55, 3.1], [5.99, 6.66, 2.21], [3.41, 4.87, 5.23], [9.59, 7.86, 1.52], [0.34, 7.91, 3.86], [8.49, 6.94, 9.87], [9.01, 9.66, 3.04], [1.3, 4.94, 4.2], [2.92, 3.95, 9.91], [2.68, 10.04, 1.03], [9.23, 1.32, 4.37], [6.94, 2.38, 4.77], [10.0, 2.32, 8.33], [10.29, 1.63, 2.18], [3.18, 0.96, 3.19], [7.36, 7.11, 5.89], [4.64, 4.5, 1.28], [8.95, 4.36, 9.36], [9.72, 6.45, 5.68], [4.37, 7.12, 4.23], [3.48, 2.21, 1.08], [0.88, 0.05, 3.7], [8.73, 7.99, 7.69], [2.74, 8.9, 3.58], [2.57, 0.61, 5.69], [1.62, 2.55, 6.89], [0.14, 6.31, 8.2], [2.16, 5.16, 1.59], [7.18, 9.06, 9.27], [6.47, 7.12, 8.07], [6.68, 8.64, 4.08], [9.43, 3.9, 4.22], [6.55, 4.64, 8.17], [1.52, 7.69, 1.52], [2.57, 7.6, 8.11], [4.96, 8.99, 0.26], [0.69, 3.15, 0.21], [6.68, 0.6, 0.11], [5.93, 4.5, 5.46], [8.96, 9.9, 0.39], [7.56, 2.44, 8.78], [0.23, 0.5, 6.43], [9.1, 3.99, 1.55], [2.54, 5.03, 7.65]], "P": [[0.48, 9.77, 1.65], [8.18, 2.41, 2.8], [1.36, 9.23, 5.39], [6.31, 0.58, 8.38], [6.23, 7.22, 10.3], [2.3, 6.69, 3.32], [8.39, 5.83, 7.7], [5.44, 8.14, 5.98], [0.76, 3.66, 2.38], [4.55, 4.27, 7.24], [2.98, 8.24, 10.16], [9.89, 2.55, 6.02], [8.32, 6.03, 1.59], [0.86, 4.33, 8.84], [7.43, 0.21, 4.9], [2.35, 1.75, 9.7], [4.89, 0.54, 1.41], [7.87, 5.28, 4.88], [4.88, 5.03, 3.5]], "W": [[8.92, 1.83, 0.21], [5.28, 2.5, 2.91], [4.5, 5.86, 9.33], [1.34, 2.36, 4.4], [5.26, 3.08, 9.69], [0.47, 8.45, 9.7], [7.23, 8.75, 1.52], [9.31, 10.24, 8.41], [4.11, 2.47, 5.32], [9.16, 9.03, 5.47], [2.14, 10.3, 8.08], [1.9, 6.75, 5.85], [4.98, 0.08, 4.7]]}}, "density": {"method": "The volume that VASP's r²SCAN gave after the learned potential's quench.", "known_error": "Against 31 measured amorphous metals it was 3% high on average, and its root-mean-square error in a change was 9%.", "g_per_cm3": 10.2}}